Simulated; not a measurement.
{"formula": "Ba2Au5Sn3", "space_group": "Ibam", "property": "relaxed structure and formation energy", "method": {"name": "r²SCAN", "program": "dft", "known_error": "On alloys and other crystals with few anions or none in our tests, it missed measured formation enthalpies by 0.05 eV per atom and volumes by 1.5% on average. Its competing phases and elements may have used any of our builds. Put on one zero, their energies agreed within 0.13 meV per atom in nine of ten, but about one magnetic run in fifty ended in another state."}, "notes": ["A learned potential took the relaxation's first steps, and DFT finished it. No distortion of lower symmetry was looked for, except any that an order of spins or orbitals brings, so the crystal may be unstable against one.", "The values with spin–orbit coupling rest on a further run, with no atom moved. All the others leave it out.", "The hull is built from a list of measured and predicted phases of these elements, in the same method. Most of those were relaxed by a learned potential and then loosely by DFT, which in a few left the potential's cell as it was.", "In our tests the cohesive energies of 22 transition metals missed by 0.4 eV per atom on average, and a compound carries its elements' errors in proportion.", "The states at the Fermi level are averaged over about 0.1 eV.", "A label such as Au1 counts that element's sites, in the structure's order.", "The formation energy is relative to bcc Ba, fcc Au and grey Sn.", "Our list of phases has no other structure of this formula, so none was compared.", "r²SCAN puts grey tin, the reference for Sn, about 0.1 eV per atom too far below white tin, the metal (against the real difference in Mehl et al., arXiv:2010.07168). So a metal's formation energy can be about 0.1 eV too high for each Sn atom, as our fit to measured intermetallics also finds, with a wide scatter. That changes its energy above the hull only where elemental Sn is a competing phase."], "structure": {"cell": {"a": 11.191, "b": 13.341, "c": 6.909}, "sites": [["Ba", "8j", 0.2343, 0.1287, 0], ["Au", "4a", 0, 0, 0.25], ["Au", "8g", 0, 0.2685, 0.25], ["Au", "8j", 0.147, 0.3893, 0], ["Sn", "4b", 0.5, 0, 0.25], ["Sn", "8j", 0.1121, 0.8664, 0]], "relaxed_in": "r²SCAN", "before_relaxation": {"source": "a calculated one from the Alexandria database", "space_group": "Ibam", "cell": {"a": 11.291, "b": 13.502, "c": 6.954}, "sites": [["Ba", "8j", 0.2347, 0.1286, 0], ["Au", "4a", 0, 0, 0.25], ["Au", "8g", 0, 0.2688, 0.25], ["Au", "8j", 0.1478, 0.3892, 0], ["Sn", "4b", 0.5, 0, 0.25], ["Sn", "8j", 0.1123, 0.8659, 0]]}}, "values": {"formation_energy_eV_per_atom": -0.608, "energy_above_hull_meV_per_atom": 12, "cohesive_energy_eV_per_atom": 3.7, "band_gap_eV": 0.0, "states_at_fermi_level_per_eV_per_atom": 0.43, "unenhanced_sommerfeld_coefficient_mJ_per_K2_per_mol_of_atoms": 1.02, "density_g_per_cm3": 10.4, "volume_Å3_per_atom": 25.79, "magnetic_order": "none", "formation_energy_with_spin_orbit_eV_per_atom": -0.608, "band_gap_with_spin_orbit_eV": 0.0, "states_at_fermi_level_with_spin_orbit_per_eV_per_atom": 0.44, "dimensions_of_bonding": 3, "is_polar": false, "nearest_neighbours_Å": {"Au–Sn": 2.71, "Ba–Au": 3.46}, "neighbours": {"Ba": "10 Au at 3.46 to 3.71 Å and 7 Sn at 3.61 to 3.88 Å", "Au1": "4 Sn at 2.78 Å, 4 Au (2 at 3.45 and 2 at 3.58 Å) and 4 Ba at 3.58 Å", "Au2": "3 Sn (2 at 2.79 and 1 at 3.09 Å), 5 Au (2 at 2.88, 2 at 3.45 and 1 at 3.58 Å) and 4 Ba (2 at 3.65 and 2 at 3.70 Å)", "Au3": "3 Sn (1 at 2.71 and 2 at 2.81 Å), 2 Au at 2.88 Å and 4 Ba (1 at 3.46, 1 at 3.61 and 2 at 3.71 Å)", "Sn1": "6 Au (4 at 2.81 and 2 at 3.09 Å), 2 Sn at 3.45 Å and 4 Ba at 3.84 Å [distorted cuboctahedron]", "Sn2": "5 Au (1 at 2.71, 2 at 2.78 and 2 at 2.79 Å) and 4 Ba (1 at 3.61, 2 at 3.72 and 1 at 3.76 Å) [1 more Ba at 3.88 Å]"}, "lowest_mixture_of_other_formulas": [{"formula": "BaAu2Sn2", "space_group": "P4/nmm", "share_of_atoms": 0.75, "formation_energy_eV_per_atom": -0.641}, {"formula": "BaAu5", "space_group": "P6/mmm", "share_of_atoms": 0.2, "formation_energy_eV_per_atom": -0.486, "structure_is_from": "the Materials Project"}, {"formula": "BaAu2", "space_group": "P6/mmm", "share_of_atoms": 0.05, "formation_energy_eV_per_atom": -0.816, "structure_is_from": "the Materials Project"}], "energy_above_that_mixture_meV_per_atom": 12}, "notes_on_the_results": {"notes": ["The relaxed crystal is itself among the listed phases, one from Alexandria.", "No lower state came from starting with parallel spins."]}, "run_times": {"relaxation_and_ground_state": ["The learned potential PET-MAD, first guess at the structure, which DFT may not use (20 atoms): 15 s on 4 vCPUs (AMD EPYC).", "r²SCAN single point, 2 runs (20 atoms): 34 s (75 k-points, light settings) and 62 s (24 k-points, spin-polarised) on 4 vCPUs.", "r²SCAN single point, 3 runs (20 atoms): from 11 s to 24 s (both of those: 75 k-points, spin-polarised, light settings) on 16 vCPUs, summing to 55 s.", "r²SCAN relaxation (20 atoms, 96 k-points, 5 steps): 17 s on 16 vCPUs (AMD EPYC).", "r²SCAN single point with band energies (20 atoms, 96 k-points, bands at 108 k-points): 32 s on 16 vCPUs (AMD EPYC).", "r²SCAN single point with density of states (20 atoms, 45 k-points, 360-point k-mesh for the density of states): 18 s on 16 vCPUs (AMD EPYC).", "r²SCAN+SOC single point with density of states (20 atoms, 45 k-points, 360-point k-mesh for the density of states): 2.3 min on 16 vCPUs (Intel Xeon).", "Together these used 76 vCPU-minutes."]}}